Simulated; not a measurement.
{"formula": "MnAu3Te4", "space_group": "P-43m", "property": "altermagnetism and spin splitting", "method": {"name": "r²SCAN+rVV10", "program": "dft", "known_error": "Its classing of a given order agreed with a second analysis for all 137 antiferromagnets in our tests, so it is as sure as the calculated order and structure."}, "notes": ["These values belong to the calculated collinear order, which may well not be the real one, and another order would have others.", "In the calculated order, spins are opposed in all of the Mn–Mn pairs at 5.96 Å and in none at 8.44 Å. The real crystal's pattern can be another.", "The values leave out spin–orbit coupling.", "The remaining notes are on the crystal's structure and ground state.", "r²SCAN+rVV10 can give a metal moments that are too large, or that the real one lacks, and can choose the wrong order."], "values": {"is_altermagnet": false, "largest_spin_moment_within_a_sphere_μB": 4.3}, "structure": {"cell": {"a": 5.965}, "sites": [["Mn", "1a", 0, 0, 0], ["Au", "3d", 0.5, 0, 0], ["Te", "4e", 0.28, 0.28, 0.28]], "relaxed_in": "r²SCAN+rVV10", "starting_structure": "a calculated one from the Alexandria database"}, "ground_state": {"method": "r²SCAN+rVV10", "program": "dft", "energy_above_hull_meV_per_atom": 98, "magnetic_order": "antiferromagnetic"}, "notes_on_the_results": {"notes": ["It isn't an altermagnet, since a translation takes one spin's atoms to the other's, which makes the two spins' bands the same at every k-point. None of the orders that were searched is one."]}}